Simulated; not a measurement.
{"formula": "Na3MoO3F3", "space_group": "R3", "property": "effective masses", "method": {"name": "r²SCAN without spin–orbit coupling or phonons, as the bare bands' conductivity masses, averaged over each edge's carriers at 300 K", "program": "The DFT code and BoltzTraP2 26.3.1"}, "notes": ["A carrier's mass is the harmonic mean over directions.", "The distance to the next band is the least at one k-point, among the states within 0.1 eV of the edge.", "Values are capped at 50 mₑ. A heavier mass is only rough, and the interpolation's noise can make it far too light.", "Coordinates of k are in the reciprocal axes of the conventional cell.", "The remaining notes are on the crystal's structure and ground state.", "In a wide-gap oxide of Ti, V, Nb, Ta, Mo or W, the gap in r²SCAN is typically 0 to 15% below the measured edge of absorption, by our tests."], "caution": "Some of these results are doubtful; see the notes after them.", "values": {"electron_mass_mₑ": 3.5, "electron_masses_by_direction_mₑ": {"in the ab plane": 3.0, "along c": 5.6}, "electron_density_of_states_mass_mₑ": 3.3, "effective_density_of_conduction_states_at_300_K_per_cm3": 1.5e+20, "conduction_bottom_at": "zone-boundary point k = (0, 0, 1.5)", "distance_to_the_next_conduction_band_eV": 0.34, "hole_mass_mₑ": 14, "hole_masses_by_direction_mₑ": {"in the ab plane": 9.7, "along c": "over 50"}, "hole_density_of_states_mass_mₑ": 24, "effective_density_of_valence_states_at_300_K_per_cm3": 3e+21, "valence_top_at": "near k = (0.31, 0.34, 0.6)", "distance_to_the_next_valence_band_eV": 0.05}, "structure": {"cell": {"a": 5.591, "c": 14.544}, "sites": [["Na", "3a", 0, 0, 0], ["Na", "3a", 0, 0, 0.2187], ["Na", "3a", 0, 0, 0.502], ["Mo", "3a", 0, 0, 0.7279], ["O", "9b", 0.029, 0.4064, 0.4448], ["F", "9b", 0.0796, 0.6916, 0.291]], "relaxed_in": "r²SCAN", "starting_structure": "a measured one from the Crystallography Open Database"}, "ground_state": {"method": "r²SCAN", "program": "dft", "energy_above_hull_meV_per_atom": 0, "magnetic_order": "none"}, "notes_on_the_results": {"notes": ["Holes, whose edge lies at a point near k = (0.31, 0.34, 0.6): 9.66 mₑ in the ab plane and 870 along c, with a harmonic mean of 14.4. Their density-of-states mass, with all bands and valleys, is 24.5 mₑ. At the edge's own wavevector, the next band lies 0.23 eV lower. Among the states within 0.1 eV of the edge, that vertical distance falls to about 0.05 eV."], "on_the_method": {"known_error": "We have no test on bands as narrow as its electrons' and holes', whose masses depend strongly on the functional, and whose real carriers often hop as small polarons."}}, "run_times": {"this_property": ["r²SCAN single point with band energies, 2 runs (10 atoms, 4×4×4 k-mesh): 5 s (bands at 1 k-point) and 11 s (bands at 74 k-points) on 4 vCPUs (AMD EPYC).", "r²SCAN single point with band energies, 3 runs (10 atoms, 4×4×4 k-mesh): from 8 s (bands at 298 k-points) to 12 s (bands at 320 k-points) on 16 vCPUs (AMD EPYC), summing to 31 s.", "BoltzTraP2, band interpolation and Boltzmann transport (10 atoms, 6 bands, 332 irreducible k-points): 7 s on 4 vCPUs (AMD EPYC).", "Together these used 9.8 vCPU-minutes."]}}